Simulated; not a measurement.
{"formula": "Ti3GaN", "space_group": "Cmcm", "property": "surface energy and work function", "of": {"face": "(1 3 0)", "termination": "Ga, with 3 Ti at 0.27 Å beneath it as cut"}, "method": {"name": "r²SCAN on a slab", "program": "dft", "known_error": "In our r²SCAN tests, work functions were 0.2 eV too low on average and up to 0.7 (37 faces of 16 crystals), and five elements' mean surface energies within 21% of measurement; compounds' are untested."}, "notes": ["The surface stress is rough: in our test on one face of a metal, it went from 0.8 to 1.9 N/m with the mesh and the thickness.", "The slab is bare and stoichiometric. A learned potential (PET-OMat) chose its cut and starting positions, from which r²SCAN relaxed it. A reconstruction may have been missed, and no other thickness was tried."], "structure": {"cell": {"a": 3.091, "b": 10.601, "c": 8.263}, "sites": [["Ti", "4c", 0, 0.0416, 0.25], ["Ti", "8f", 0, 0.3745, 0.0415], ["Ga", "4c", 0, 0.7472, 0.25], ["N", "4a", 0, 0, 0]], "relaxed_in": "r²SCAN", "starting_structure": "a calculated one, made by putting other elements into a structure from the Materials Project or the Crystallography Open Database and relaxing it with the learned potential PET-OMat", "slab": {"atoms": 50, "thickness_A": 11.6, "surface_cell": {"a": 7.04, "b": 8.26, "gamma": 90.0}}}, "values": {"surface_energy_J_per_m2": 1.99, "work_function_eV": 3.96, "tensile_surface_stress_averaged_over_directions_N_per_m": 2.1, "outer_atoms_move_out_from_slab_middle_A": {"Ga": 0.03}}, "ground_state": {"method": "r²SCAN", "program": "dft", "energy_above_hull_meV_per_atom": 0, "magnetic_order": "none"}, "notes_on_the_results": {"notes": ["The cut breaks 30.9 Ti–Ti (2.75 to 3.13 Å), 13.7 Ti–Ga (2.67 to 3.12 Å) and 6.9 Ti–N (2.07 Å) bonds per nm², besides 3.4 Ga–Ga (3.09 Å) contacts, for the two new faces together."]}, "run_times": {"this_property": ["The learned potential PET-OMat, first guess at the structure, which DFT may not use (10 atoms): 7 s on 4 vCPUs (AMD EPYC).", "The learned potential PET-OMat, screening and relaxations of candidate slabs, 3 runs (at most 112 atoms): from 47 s (1 face) to 2.8 min (14 faces) on 16 vCPUs, summing to 4.5 min.", "r²SCAN relaxation in a fixed cell, 5 runs (cell with vacuum): from 25 s (30 atoms, 60 k-points, 5 steps) to 88 s (60 atoms, 36 k-points, 5 steps) on 16 vCPUs (AMD EPYC), summing to 4.5 min.", "r²SCAN single point, 5 runs (cell with vacuum): from 30 s (30 atoms, 126 k-points) to 1.8 min (60 atoms, 72 k-points) on 16 vCPUs (AMD EPYC), summing to 5.0 min.", "r²SCAN single point, 3 runs (10 atoms): from 30 s (1,440 k-points) to 3.1 min (1,638 k-points) on 4 vCPUs, summing to 4.6 min.", "r²SCAN single point (20 atoms, 936 k-points): 39 s on 16 vCPUs (Intel Xeon).", "Together these used 4.2 vCPU-hours.", "These runs were for 5 cuts of its faces together."]}}